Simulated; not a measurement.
{"formula": "Ba2MgPt3Ge4", "space_group": "P-4m2", "property": "optical response and colour of a metal", "method": {"name": "r²SCAN", "program": "dft", "known_error": "In our tests on 21 metals, its reflectance near 633 nm missed the measured one by 4 percentage points in the median, but by 19 to 28 in copper, TiN and AuAl₂, and in an earlier test by 38 in VN."}, "notes": ["The spectrum is that of independent particles, without local fields or spin–orbit coupling. The free electrons' damping isn't calculated, but taken as 0.1 eV. The transitions between bands are smeared by 0.1 eV, and their lifetimes, which would smooth peaks and dips, are left out.", "A reflectance is a flat surface's at normal incidence, and the colour is that of its mirror reflection in daylight. They and ε are means over polarisations. The film is free-standing and has that mean ε, and the sunlight is AM1.5G. The sphere is far smaller than the wavelength, and a value for a range is a mean over photon energy. The dip is the lowest clear local minimum from 390 to 750 nm, and its place is only rough.", "The lowest plasmon is taken as the first energy at which ε₁ rises through zero with an ε₂ under 2, or under 5 if that zero is sharp. The strongest peak of energy loss can lie far higher. Over 8 eV ε₁ often grazes zero, so the plasmon can be many eV wide, and another zero could have counted. Its energy hasn't been tested against measurement."], "structure": {"cell": {"a": 4.519, "c": 10.529}, "sites": [["Ba", "2g", 0, 0.5, 0.2558], ["Mg", "1a", 0, 0, 0], ["Pt", "1b", 0.5, 0.5, 0], ["Pt", "2g", 0, 0.5, 0.6136], ["Ge", "1c", 0.5, 0.5, 0.5], ["Ge", "1d", 0, 0, 0.5], ["Ge", "2g", 0, 0.5, 0.8627]], "relaxed_in": "r²SCAN", "starting_structure": "a calculated one from the Alexandria database"}, "values": {"unscreened_plasma_energy_of_free_electrons_eV": 4.36, "least_unscreened_plasma_energy_over_polarisations_eV": 3.63, "polarisation_of_plasmon_and_onset": "across c", "lowest_plasmon_eV": 12.44, "interband_onset_eV": null, "reflectance_percent": {"450 nm": 38, "550 nm": 49, "633 nm": 55, "650 nm": 55}, "permittivity_at_633_nm": {"ε1": -4.7, "ε2": 13}, "dip_in_reflectance": {"wavelength_nm": 410, "reflectance_percent": 30}, "interband_ε2": {"0.5 eV": 59, "0.75 eV": 38, "1 eV": 24, "1.25 eV": 19, "1.5 eV": 17, "2 eV": 12, "3 eV": 6.4, "5 eV": 6.6}, "plasmonic_quality_−ε1/ε2_at_633_nm": 0.36, "colour_CIELAB": {"L*": 76, "a*": 0, "b*": 13, "C*": 13}, "sunlight_absorbed_by_an_opaque_piece_percent": 42, "daylight_through_a_10_nm_film_percent": 39, "width_of_hyperbolic_range_eV": 0.0, "absorption_of_a_small_sphere_in_water_um2_per_um3": {"400 to 700 nm": 26, "700 to 1350 nm": 7.0}, "mean_interband_ε2_from_800_to_2500_nm": 29}, "ground_state": {"method": "r²SCAN", "program": "dft", "energy_above_hull_meV_per_atom": 86, "magnetic_order": "none"}, "notes_on_the_results": {"notes": ["The free electrons' plasma energy is 4.36 eV (4.7 across c and 3.6 along c). The plasmon is given for light polarised across c, where the crystal conducts best. That polarisation's ε₁ first rises through zero at 2.84 eV, but with an ε₂ of 7.3 that is too damped to count as a plasmon. The lowest zero that is sharp, or has little loss, is the plasmon at 12.44 eV.", "Up to 8 eV, the mean ε₂ of the transitions between bands has a local peak of 9.0 at 3.6 eV. For light polarised across c, the ε₂ of the transitions between bands is already over 1 at 0.3 eV, the lowest energy that is looked at, so no onset is given. A clear window, in which it stays under 1 just above the plasmon, is looked for only where the plasmon lies under 5 eV.", "At 633 nm, depending on the polarisation, it reflects 54% across c and 57% along c, a contrast of 3 points.", "Between 0.5 and 5 eV, a small sphere of it in water absorbs with its most prominent peak at 2.72 eV, where its cross-section for each volume is 37 μm² per μm³ and ε is −1.3 + 5.1i for the polarisation that absorbs most. By 5 eV that cross-section has risen further, to 57. The sphere's plasmon needs ε₁ near −3.5 and a small ε₂.", "From 5.34 eV to 6.06 eV, ε₁ is negative for one polarisation and positive for another, and that is the widest of several such stretches. But to count as hyperbolic it has to be larger in size than ε₂ in both, and no such range is 0.05 eV wide. Within that stretch it comes nearest at 5.44 eV, where ε is 1.2 + 6.9i across c and −0.21 + 6.5i along c."]}, "run_times": {"this_property": ["r²SCAN single point with independent-particle optics (10 atoms, 294 k-points, 147-point k-mesh for the optics, 160 bands, k·p interpolation between the k-points): 71 s on 4 vCPUs (Intel Xeon)."]}}